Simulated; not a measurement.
{"formula": "AgSnO(PO4)", "space_group": "C2/c", "property": "band gap under pressure", "method": {"name": "r²SCAN, from cells of slightly less and more volume with the shape and atoms relaxed, at 0 K", "program": "dft", "known_error": "In our tests of r²SCAN on nine mostly stiff crystals without moments, the gap's dE/d ln V was on average 1.0 eV from the measured one and its dE/dP 7 meV per GPa, though a soft crystal's error per GPa can be many times that."}, "notes": ["The slopes leave out spin–orbit coupling, which can change them.", "The remaining notes are on the crystal's structure and ground state.", "r²SCAN puts Cu's and Ag's filled d levels too high, so such a compound's gap is typically 0.8 to 1.5 eV too narrow, and can close."], "caution": "Some of these results are doubtful; see the notes after them.", "values": {"gap_slope_with_pressure_meV_per_GPa": null, "gap_slope_with_log_volume_eV": null, "least_direct_gap_slope_with_log_volume_eV": null, "hydrostatic_bulk_modulus_GPa": 107}, "structure": {"cell": {"a": 6.944, "b": 8.795, "c": 7.253, "beta": 116.1}, "sites": [["Ag", "4e", 0, 0.3363, 0.25], ["Sn", "4a", 0, 0, 0], ["P", "4e", 0, 0.6818, 0.25], ["O", "4e", 0, 0.0827, 0.25], ["O", "8f", 0.0905, 0.2173, 0.6317], ["O", "8f", 0.1779, 0.4233, 0.9006]], "relaxed_in": "r²SCAN", "starting_structure": "a calculated one from the Alexandria database"}, "ground_state": {"method": "r²SCAN", "program": "dft", "energy_above_hull_meV_per_atom": 30, "band_gap_eV": 1.95, "band_gap_with_spin_orbit_eV": 1.89, "magnetic_order": "none"}, "notes_on_the_results": {"notes": ["With 2% less and more volume (steps of 0.02 in ln V), and the shape and atoms relaxed, the pressure changes by +2.23 and −2.04 GPa, which is a bulk modulus of 107 GPa. Each 1% of volume changes a by 0.61%, b by 0.11% and c by 0.38%, and the angles too.", "The r²SCAN gap changes by +68 meV when squeezed and by −77 meV when stretched. Those make no single slope. The squeezed side alone gives a dE/d ln V of −3.42 eV and the stretched side −3.83, and neither counts as a result.", "The least direct gap changes by +58 meV when squeezed and by −69 meV when stretched. Those make no single slope. The squeezed side alone gives a dE/d ln V of −2.90 eV and the stretched side −3.47, and neither counts as a result.", "Its elastic constants didn't settle whether the structure is mechanically stable, and these results are for it with its symmetry kept."]}, "run_times": {"this_property": ["r²SCAN relaxation in a fixed cell, 7 runs (16 atoms, 180 k-points): from 7 s (2 steps) to 26 s (5 steps) on 16 vCPUs, summing to 1.8 min.", "r²SCAN single point with band energies (16 atoms, 48 k-points, bands at 51 k-points): 33 s on 4 vCPUs (Intel Xeon).", "r²SCAN single point with band energies, 2 runs (16 atoms, 48 k-points, bands at 59 k-points): 5 to 6 s each on 16 vCPUs.", "Together these used 34 vCPU-minutes."]}}